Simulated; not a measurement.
{"formula": "Co2CrV3(PO4)6", "space_group": "P1", "property": "Bader charges", "method": {"name": "r²SCAN+U (U = 2.3 eV on Co, 1 eV on Cr and 1 eV on V), with Bader's analysis of the density", "program": "our DFT code", "known_error": "In our tests on over 100 crystals, our DFT code's and VASP's mean charges of an element differed by 0.01 e in the median, and by about 0.3 e at most, in perchlorates, where our DFT code's match a calculation with all the electrons."}, "notes": ["Sites are numbered by element in the order of the structure's list, and are given only where an element's atoms differ by 0.05 e or more.", "A Bader charge is not an oxidation state: in a salt it's usually smaller, and in an alloy it also counts how the atoms share the space.", "Our own script averages the atoms' charges, and gives any maximum of the density on a bond between two like atoms of a non-metal or metalloid to those atoms.", "The remaining notes are on the crystal's structure and ground state.", "In our tests on oxides, the gap in r²SCAN with a U missed measured ones by 0.5 eV on average, and was about as often too wide as too narrow.", "r²SCAN+U can choose the wrong magnetic order, or give one to a crystal that really has none.", "With a U, an order of the d orbitals can distort a crystal far more than it really does."], "caution": "The crystal's structure or ground state is in some doubt; see the notes after the results.", "structure": {"cell": {"a": 8.381, "b": 8.392, "c": 8.415, "alpha": 60.81, "beta": 60.95, "gamma": 60.89}, "sites": [["Co", "1a", 0, 0, 0], ["Co", "1a", 0.4988, 0.4998, 0.5009], ["Cr", "1a", 0.6392, 0.6405, 0.6405], ["V", "1a", 0.1438, 0.1434, 0.1432], ["V", "1a", 0.3571, 0.3606, 0.3603], ["V", "1a", 0.8562, 0.8569, 0.856], ["P", "1a", 0.0401, 0.4581, 0.752], ["P", "1a", 0.2498, 0.9581, 0.5438], ["P", "1a", 0.4574, 0.7504, 0.04], ["P", "1a", 0.5426, 0.2503, 0.9562], ["P", "1a", 0.7505, 0.0396, 0.457], ["P", "1a", 0.9556, 0.5438, 0.2509], ["O", "1a", 0.0008, 0.383, 0.1821], ["O", "1a", 0.0601, 0.2586, 0.9155], ["O", "1a", 0.0848, 0.9397, 0.7412], ["O", "1a", 0.1132, 0.5079, 0.3151], ["O", "1a", 0.1812, 0.0032, 0.3828], ["O", "1a", 0.2383, 0.4485, 0.5938], ["O", "1a", 0.2583, 0.9133, 0.0629], ["O", "1a", 0.3111, 0.1165, 0.5104], ["O", "1a", 0.3808, 0.1815, 0.9999], ["O", "1a", 0.4093, 0.7602, 0.5559], ["O", "1a", 0.4484, 0.589, 0.2375], ["O", "1a", 0.4912, 0.6905, 0.8819], ["O", "1a", 0.5069, 0.3093, 0.1152], ["O", "1a", 0.5529, 0.4108, 0.759], ["O", "1a", 0.5904, 0.2374, 0.4469], ["O", "1a", 0.6169, 0.8211, 0.997], ["O", "1a", 0.69, 0.8816, 0.4903], ["O", "1a", 0.7411, 0.086, 0.935], ["O", "1a", 0.7577, 0.555, 0.4104], ["O", "1a", 0.8209, 0.995, 0.6171], ["O", "1a", 0.8817, 0.4934, 0.6906], ["O", "1a", 0.915, 0.0605, 0.2591], ["O", "1a", 0.938, 0.7422, 0.0867], ["O", "1a", 0.9954, 0.6176, 0.8237]], "relaxed_in": "r²SCAN+U (U = 2.3 eV on Co, 1 eV on Cr and 1 eV on V)", "starting_structure": "a calculated one from the Materials Project"}, "values": {"mean_charges_e": {"Co": 1.52, "Cr": 2.02, "V": 2.24, "P": 3.9, "O": -1.47}, "charges_of_unlike_sites_e": {"V1": 2.31, "V2": 2.1, "V3": 2.32, "O1": -1.43, "O2": -1.46, "O3": -1.46, "O4": -1.49, "O5": -1.43, "O6": -1.5, "O7": -1.46, "O8": -1.49, "O9": -1.41, "O10": -1.48, "O11": -1.49, "O12": -1.5, "O13": -1.51, "O14": -1.49, "O15": -1.49, "O16": -1.42, "O17": -1.5, "O18": -1.46, "O19": -1.48, "O20": -1.42, "O21": -1.5, "O22": -1.46, "O23": -1.46, "O24": -1.41}, "mean_basin_volumes_Å3": {"Co": 10.8, "Cr": 7.5, "V": 7.1, "P": 2.8, "O": 14.8}}, "ground_state": {"method": "r²SCAN+U", "program": "our DFT code", "energy_above_hull_meV_per_atom": 10, "magnetic_order": "ferromagnetic", "kind_of_order_is_decided_in_this_method": false}, "notes_on_the_results": {"notes": ["The remaining notes are on the crystal's structure and ground state.", "The crystal's structure is within 0.1 Å of space group R3.", "The crystal's relaxation began in space group R3 with 36 atoms in the primitive cell, and didn't keep that symmetry.", "The magnetic order is undecided, since the lowest states are too close to rank with confidence."]}, "run_times": {"this_property": ["Our DFT code, r²SCAN+U single point with Bader charges (36 atoms, 144 k-points, spin-polarised): 9.1 min on 16 vCPUs (Intel Xeon)."]}}